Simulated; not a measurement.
{"material": "amorphous Sm₀.₇Ba₀.₃O₁.₃₅ on GaN", "family": "amorphous insulators on GaN and silicon carbide", "design": {"channel": "GaN", "host": "Sm", "guest": "Ba", "share": 0.3, "nitrogen": 0}, "what": "band alignment of amorphous Sm₀.₇Ba₀.₃O₁.₃₅ on GaN(0001)", "method": "The line-up is the mean of 10 stacks in r²SCAN, and the insulator's edges are the median of 6 vibrating cells in dielectric-dependent PBE0. All were quenched with the learned potential PET-MAD. The channel's edges are HSE06's, with spin–orbit coupling. The code is our DFT code, but for the channel's lattice and spin–orbit shift and the permittivity, which are VASP's. The interfaces are abrupt, with no interlayer. A stack has a gap if r²SCAN gives it over 0.3 eV at its one k-point. The others are averaged in, and the barriers are unsound if they are the majority. The optical permittivity is from r²SCAN in VASP.", "check_against_measurements": {"summary": "Barriers for holes were compared with 18 photoemission values from three groups, mostly of simple oxides on GaN. A change of insulator within one group's values was 0.63 eV off, against 1.03 eV for predicting no change, but among the metal oxides alone it was hardly better than predicting no change. Barriers for electrons failed the same check (1.6 eV off, no better than no change), and oxynitrides, the interface's own dipole and the other properties are unchecked.", "properties": {"barrier for holes": {"bar": "missed, with an error in a change of 0.63 eV, where 0.5 was allowed and predicting no change gives 1.03", "least_change_taken_as_resolved": "0.65 eV"}}, "failed": {"barrier for electrons": "an error in a change of 1.63 eV, against a bar of 0.50 and 1.60 for predicting no change"}}, "known_limit": "Against 12 measured cases on GaN and SiC, ten of this method's conduction edges were within about 0.8 eV, as often high as low. MgO's was about 3 eV too low, and that of an oxide of Al and Ti 1.5 eV too high. So a change in the barrier for electrons between insulators was no better than predicting none. Where our DFT code holds a lanthanide's 4f shell in the core, it uses pslibrary's PAW files with an added f projector. That projector was set by agreement with VASP, so a repeat in VASP isn't wholly independent.", "caveats": ["The learned potential treated Sm as Y. DFT has Sm with its 4f shell in the core, so the edges leave out any 4f levels.", "By our own rule, a cell is partly crystallised if its cations' strongest Bragg peak is over half a perfect crystal's. Glassy ones have 0.15 to 0.4 of it, and some lie between.", "The hybrid's gaps of these glasses can miss those of real films by about 2 eV either way. Silica's is 9.9 eV against a measured 8.9 (Afanas'ev and Stesmans, 2000), and MgO's barriers on GaN are 2.3 eV for holes and 0.1 for electrons, against a measured 1.2 and 2.8 (Supardan and colleagues, 2019)."], "percent_of_stacks_with_a_gap": 100.0, "channel_gap_ev": 3.154, "values": {"electron_barrier_ev": 1.154, "hole_barrier_ev": 0.3, "insulator_gap_ev": 4.608, "density_g_cm3": 6.109, "optical_permittivity": 3.682}, "standard_errors_of_sampling": {"electron_barrier_ev": 0.113, "hole_barrier_ev": 0.099, "insulator_gap_ev": 0.126, "density_g_cm3": 0.054, "optical_permittivity": 0.036}, "partly_crystallised_but_counted_with_the_rest": {"stacks": "0 of 10", "cells_of_the_glass": "0 of 6"}, "definitions": "The barrier for holes is the channel's valence edge less the insulator's, and that for electrons is the insulator's conduction edge less the channel's. By our own rule, the glass's valence edge passes over one filled level for every 20 anions, which in oxides usually puts it 0.2 to 0.7 eV under the highest, and with nitrogen can put it further. Its conduction edge passes over up to as many empty levels that are spread over fewer than ten atoms.", "run_times": ["r²SCAN and HSE06 on the channel's crystal in our DFT code (4 atoms): 11 s on 16 vCPUs (Intel Xeon).", "melt, quench and vibrations of the glass with PET-MAD, 6 runs (94 atoms): 1,193 to 1,741 s each on 4 vCPUs (AMD EPYC, Intel Xeon).", "r²SCAN relaxation of the glass in our DFT code, 6 runs (94 atoms): 226 to 768 s each on 16 vCPUs (AMD EPYC, Intel Xeon).", "levels of the glass in our DFT code, once with HSE06 and twice with dielectric-dependent PBE0, 6 runs (94 atoms): 288 to 806 s each on 16 vCPUs (AMD EPYC, Intel Xeon).", "melt and quench of the insulator on the channel with PET-MAD, 10 runs (271 atoms): 1,012 to 1,721 s each on 16 vCPUs (AMD EPYC).", "r²SCAN relaxation of the stack in our DFT code, 10 runs (361 atoms): 541 to 1,032 s each on 16 vCPUs (AMD EPYC)."]}